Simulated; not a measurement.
{"formula": "SrY3Rh8", "space_group": "R3m", "property": "optical response and colour of a metal", "method": {"name": "r²SCAN", "program": "dft", "known_error": "In our tests on 21 metals, its reflectance near 633 nm missed the measured one by 4 percentage points in the median, but by 19 to 28 in copper, TiN and AuAl₂, and in an earlier test by 38 in VN."}, "notes": ["The spectrum is that of independent particles, without local fields or spin–orbit coupling. The free electrons' damping isn't calculated, but taken as 0.1 eV. The transitions between bands are smeared by 0.1 eV, and their lifetimes, which would smooth peaks and dips, are left out.", "A reflectance is a flat surface's at normal incidence, and the colour is that of its mirror reflection in daylight. They and ε are means over polarisations. The film is free-standing and has that mean ε, and the sunlight is AM1.5G. The sphere is far smaller than the wavelength, and a value for a range is a mean over photon energy.", "The lowest plasmon is taken as the first energy at which ε₁ rises through zero with an ε₂ under 2, or under 5 if that zero is sharp. The strongest peak of energy loss can lie far higher. Over 8 eV ε₁ often grazes zero, so the plasmon can be many eV wide, and another zero could have counted. Its energy hasn't been tested against measurement."], "structure": {"cell": {"a": 5.331, "c": 26.141}, "sites": [["Sr", "3a", 0, 0, 0], ["Y", "3a", 0, 0, 0.1244], ["Y", "3a", 0, 0, 0.5005], ["Y", "3a", 0, 0, 0.6261], ["Rh", "3a", 0, 0, 0.3128], ["Rh", "3a", 0, 0, 0.8129], ["Rh", "9b", 0.1659, 0.8341, 0.3981], ["Rh", "9b", 0.1678, 0.8322, 0.8945]], "relaxed_in": "r²SCAN", "starting_structure": "a guess, made by putting other elements into a known structure and scaling its cell"}, "values": {"unscreened_plasma_energy_of_free_electrons_eV": 3.96, "least_unscreened_plasma_energy_over_polarisations_eV": 3.74, "polarisation_of_plasmon_and_onset": "none, as they are those of the mean ε", "lowest_plasmon_eV": 9.73, "interband_onset_eV": null, "reflectance_percent": {"450 nm": 57, "550 nm": 59, "633 nm": 72, "650 nm": 73}, "permittivity_at_633_nm": {"ε1": -16, "ε2": 20}, "interband_ε2": {"0.5 eV": 56, "0.75 eV": 64, "1 eV": 55, "1.25 eV": 54, "1.5 eV": 50, "2 eV": 18, "3 eV": 15, "5 eV": 7.3}, "plasmonic_quality_−ε1/ε2_at_633_nm": 0.79, "colour_CIELAB": {"L*": 83, "a*": 7, "b*": 4, "C*": 8}, "sunlight_absorbed_by_an_opaque_piece_percent": 33, "daylight_through_a_10_nm_film_percent": 24, "width_of_hyperbolic_range_eV": 0.0, "absorption_of_a_small_sphere_in_water_um2_per_um3": {"400 to 700 nm": 15, "700 to 1350 nm": 2.8}, "mean_interband_ε2_from_800_to_2500_nm": 56}, "ground_state": {"method": "r²SCAN", "program": "dft", "energy_above_hull_meV_per_atom": 2, "magnetic_order": "none"}, "notes_on_the_results": {"notes": ["The free electrons' plasma energy is 3.96 eV (4.1 across c and 3.7 along c). The mean ε₁ first rises through zero at 0.59 eV, but with an ε₂ of 67 that is too damped to count as a plasmon. The lowest zero that is sharp, or has little loss, is the plasmon at 9.73 eV.", "The mean ε₂ of the transitions between bands is already over 1 at 0.3 eV, the lowest energy that is looked at, so no onset is given. A clear window, in which it stays under 1 just above the plasmon, is looked for only where the plasmon lies under 5 eV.", "The absorption of a small sphere of it in water has no strong, clear peak between 0.5 and 5 eV, but rises to 73 μm² per μm³ by 5 eV. The sphere's plasmon needs ε₁ near −3.5 and a small ε₂.", "From 1.20 eV to 1.25 eV, ε₁ is negative for one polarisation and positive for another. But to count as hyperbolic it has to be larger in size than ε₂ in both, and no such range is 0.05 eV wide. Within that stretch it comes nearest at 1.22 eV, where ε is 0.64 + 55i across c and −0.47 + 55i along c."]}, "run_times": {"this_property": ["r²SCAN single point with independent-particle optics (12 atoms, 256 k-points, 215 bands, k·p interpolation between the k-points): 3.2 min on 4 vCPUs (AMD EPYC)."]}}